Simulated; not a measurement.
{"step": "MoO2Cl* → MoO2* + Cl*", "face": "Mo(321)", "about": "Part of a network of reactions for the thermal atomic layer deposition of Mo on itself. The slab was cut from the crystal at rev-vdW-DF2's lattice (a = 3.149 Å), and is 8.2 Å thick, with its lowest 45% of atoms held. It has narrow (110) terraces, between close-packed steps. In rev-vdW-DF2's tests of this slab with Cl, CO and an adatom, a finer k-mesh than the energies' moved an energy of adsorption by up to 0.02 eV (0.9%), a wider cell (where the site was the same) by 0.010 eV (0.5%), and more held layers by 0.007 eV (0.4%), where the percentages are of those energies' mean size.", "method": "Plane-wave PAW DFT in our DFT code. rev-vdW-DF2 made the structures and vibrations, from starts that learned potentials proposed, and r²SCAN+rVV10, optB88-vdW and RPBE are single points on those structures. optB88-vdW is close kin to rev-vdW-DF2, so their agreement shows little, and RPBE has no dispersion, so it binds large fragments too weakly. A star marks what is adsorbed. Each fragment is alone in its cell on a clean face, where a film that grows is crowded and rough. Energies are electronic, with no zero-point energy unless they say so. The slab is Mo66, with its lowest 30 atoms held, in a cell of 1.11 nm² by 22.5 Å, with a dipole correction. Its k-mesh is 2×2 shifted for structures and 3×3 for energies, which are extrapolated from a Gaussian smearing of 0.2 eV. Each energy had a search for lower electronic states. rev-vdW-DF2's also tested for a magnet, and the other methods have spin only where it found one. Wavenumbers are with the slab held still, so by the reduced mass the stretch of a bond to one of its atoms is too low, by up to about half where that atom is much the lighter. Reactants and products are each at their lowest found, and apart, from runs that aren't among those timed here. Atoms count as bonded within 1.22 times the sum of their covalent radii plus 0.1 Å, and hollows of different stacking aren't told apart.", "search": "The learned potential PET-MAD began 18 scans and 40 guesses with the bonds half made, and refined the lowest, which it also tried at 24 other places. Another learned potential climbed from 32 copies of the lowest tops. DFT tried 3 of the lowest paths, and a lower one may exist. Moves between sites and conformers are taken to be faster than the step. One calculator jumped between all these structures, which is the likely cause of any warning on its trajectory's energy.", "known_errors": ["Against 15 barriers of small molecules on Ru, Rh, Ir and NiAl, derived from measurements (three are those of functionals that match molecular beams, one of them RPBE), the mean absolute error was 0.41 eV (46% of the mean size) in rev-vdW-DF2, 0.50 (55%) in r²SCAN+rVV10, 0.35 (39%) in optB88-vdW and 0.16 (18%) in RPBE. On average rev-vdW-DF2 put the 7 from the gas 0.56 eV (77%) too low, the 5 splittings on the surface 0.29 eV (31%) too low and the 3 recombinations 0.28 eV (22%) too high. In rev-vdW-DF2, 29 differences between them of over 0.2 eV (0.87 on average) were 58% off, and 86% had the right sign. So rev-vdW-DF2 missed our pass mark (0.2 eV and 25%, with differences under 50% off and 85% right in sign). RPBE met it. Trends between faces are barely tested. No measured case had a halogen, a precursor or a large ligand, or was on Mo or a silicide.", "In all 26 whole reactions that were checked against tabulated enthalpies (of metal halides, carbonyls and RuO₄), all four methods put the way from the gaseous precursor to the film too far uphill, by a mean 1.6 to 1.9 eV a molecule (47% to 57% of the mean size). Their spread doesn't show this error, and how it's shared among the steps is unknown.", "A random 162 steps were searched again on PET-MAD alone, about three times as hard and from another seed. In rev-vdW-DF2 its top was over 0.1 eV lower (about 14% of a typical barrier) in 24, and that much higher in 11. Only 10 of the lower ones were converged saddles that lead to the products, and those were at most 0.5 eV lower.", "As a test of the program alone, VASP made r²SCAN+rVV10 single points on the same structures for 1099 steps of smaller fragments without spin. Its barriers differed from our DFT code's by a mean 0.004 eV (0.6% of their mean size), and by at most 0.03."], "outcome": "The top is a saddle that was converged on DFT's forces, with a negative curvature along its mode. DFT relaxations from its two sides gave the structures before and after it. Those could stop at 0.05 eV/Å, so either may be a shelf and no true minimum.", "top_above_the_reactants_eV": {"rev-vdW-DF2": 0.18, "r²SCAN+rVV10": 0.1, "optB88-vdW": 0.2, "RPBE": 0.2, "range": "0.10 eV, 59% of their mean size (0.10 eV without RPBE)"}, "reaction_energy_eV": {"rev-vdW-DF2": -0.93, "r²SCAN+rVV10": -1.04, "optB88-vdW": -0.92, "RPBE": -1.11, "range": "0.19 eV, 19% of their mean size (0.12 eV without RPBE)", "signs": "agree"}, "rates": {"about": "By transition-state theory, at kT/h over the highest in free energy of the top and the two sides, with no tunnelling, diffusion or count of equivalent paths. Where two fragments meet, a constant is per site, and is to be multiplied by both coverages. The adsorbate's atoms vibrate harmonically on a rigid slab, with imaginary modes and those under 50 cm⁻¹ raised to that, which understates the entropy of what is loosely bound.", "°C": [200, 300, 400], "forward": {"rev-vdW-DF2_zero_point_change_to_the_top_eV": -0.01, "rev-vdW-DF2_prefactor_over_the_top_at_300_°C_per_s": "2.8e+12", "log10_rate_constant_per_s": {"rev-vdW-DF2": [10.6, 10.9, 11.2], "r²SCAN+rVV10": [11.4, 11.6, 11.7], "optB88-vdW": [10.3, 10.7, 11.0], "RPBE": [10.4, 10.8, 11.0], "range": [1.1, 0.9, 0.7], "range_without_RPBE": [1.1, 0.9, 0.7]}}, "backward": {"rev-vdW-DF2_zero_point_change_to_the_top_eV": -0.01, "rev-vdW-DF2_prefactor_over_the_top_at_300_°C_per_s": "3.3e+12", "log10_rate_constant_per_s": {"rev-vdW-DF2": [0.8, 2.9, 4.3], "r²SCAN+rVV10": [0.4, 2.5, 4.0], "optB88-vdW": [0.6, 2.7, 4.2], "RPBE": [-1.3, 1.1, 2.8], "range": [2.1, 1.8, 1.5], "range_without_RPBE": [0.4, 0.4, 0.3]}}}, "in_rev-vdW-DF2": {"apart": {"MoO2Cl*": "Mo to 6 Mo; Cl to 1 Mo; O to 3 Mo; O to 2 Mo", "MoO2*": "Mo to 6 Mo; O to 3 Mo; O to 2 Mo", "Cl*": "Cl to 2 Mo"}, "along_the_path": {"before": {"eV_against_the_top_on_the_structures_mesh": -0.01, "parting_Mo1–Cl2_Å": 2.69, "bonded": "Mo to 6 Mo; Cl to 3 Mo; O to 2 Mo; O to 3 Mo"}, "top": {"eV_against_the_top_on_the_structures_mesh": 0.0, "parting_Mo1–Cl2_Å": 2.86, "bonded": "Mo to 6 Mo; Cl to 2 Mo; O to 2 Mo; O to 3 Mo"}, "after": {"eV_against_the_top_on_the_structures_mesh": -0.83, "parting_Mo1–Cl2_Å": 5.16, "bonded": "Mo to 6 Mo; Cl to 2 Mo; O to 2 Mo; O to 3 Mo"}}, "at_the_top": {"bonds_to_the_slab_Å": {"Mo1–Mo(s)": [2.51, 2.54, 2.68, 2.74, 3.19, 3.38], "Cl2–Mo(s)": [2.63, 2.66], "O3–Mo(s)": [2.0, 2.18], "O4–Mo(s)": [2.06, 2.11, 2.16]}, "own_bonds_Å": {"Mo1–Cl2": 2.86, "Mo1–O3": 2.01, "Mo1–O4": 2.1}, "bader_charge_e": -2.08, "bader_charges_e": {"Mo1": 0.74, "Cl2": -0.62, "O3": -1.08, "O4": -1.12}, "work_function_eV": {"clean": 4.45, "with_it": 4.61}, "d_band_centre_of_the_bonded_atoms_when_clean_eV": -0.19, "largest_move_of_a_slab_atom_Å": 0.16, "wavenumbers_cm-1": "23i 99 122 157 181 200 248 372 416 449 465 511", "structure_Å": "Mo1 0.00 0.00 0.73; Cl2 1.60 2.11 1.82; O3 -1.75 -0.61 1.52; O4 2.00 -0.51 0.31; Mo(s) 0.96 -1.33 -1.39; Mo(s) -1.08 0.60 -1.45; Mo(s) -0.14 3.04 -0.73; Mo(s) 1.95 1.30 -0.69; Mo(s) -3.13 -0.16 0.15; Mo(s) -1.18 -2.16 0.09; Mo(s) 2.81 3.62 0.04; Mo(s) 3.86 -0.73 -0.66"}}, "run_times": ["a search for a fragment's poses with the learned potential PET-MAD (70 atoms): 480 s on 16 vCPUs (AMD EPYC).", "a search for a step's saddles with the learned potential PET-MAD (70 atoms): 402 s on 16 vCPUs (AMD EPYC).", "rev-vdW-DF2 search for a saddle and its ends in our DFT code, with the learned potential PET-MAD choosing the steps (70 atoms): 824 s on 16 vCPUs (AMD EPYC).", "rev-vdW-DF2 relaxation of a slab in our DFT code (66 atoms): 29 s on 16 vCPUs (AMD EPYC).", "rev-vdW-DF2 single point on a slab in our DFT code, with a search for lower electronic states, 3 runs (66 to 70 atoms): 15 to 430 s each on 16 vCPUs (AMD EPYC).", "r²SCAN+rVV10 single point on a slab in our DFT code, with a search for lower electronic states, 2 runs (66 to 70 atoms): 109 to 189 s each on 16 vCPUs (AMD EPYC, Intel Xeon).", "optB88-vdW single point on a slab in our DFT code, with a search for lower electronic states, 2 runs (66 to 70 atoms): 31 to 46 s each on 16 vCPUs (AMD EPYC).", "RPBE single point on a slab in our DFT code, with a search for lower electronic states, 2 runs (66 to 70 atoms): 29 to 64 s each on 16 vCPUs (AMD EPYC).", "searches for saddles and their ends with a learned potential, and not DFT (70 atoms): 21 s on one shared H100.", "rev-vdW-DF2 force constants of an adsorbate by finite differences in our DFT code (70 atoms): 475 s on 16 vCPUs (AMD EPYC)."]}